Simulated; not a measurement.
{"formula": "Li7SbAs4", "space_group": "C2/c", "property": "Mössbauer parameters", "of": {"nucleus": "121Sb"}, "method": {"name": "r²SCAN", "program": "dft", "known_error": "In our tests its isomer shifts missed 16 measured ones by 0.5 mm/s on average, and its quadrupole couplings missed 83 measured ones of various elements, three of them Sb's, by 10% in the median."}, "notes": ["The parameters are for atoms at rest. Velocities are for the γ ray of 37.13 keV. The coupling is eQVzz, for the ground level's tabulated quadrupole moment Q of −543 mb (Stone, IAEA, INDC(NDS)-0833, 2021).", "The isomer shift is against InSb, from the density at the nucleus by a straight line that is fitted to the measured shifts of 16 sites. In our tests that line put InSb itself at +0.47 mm/s, and not at zero. How well it ranks similar crystals hasn't been tested.", "Spin–orbit coupling is left out, which can move the gradients at and beside Sb. In our tests it moved some heavy elements' by next to nothing, and Bi's in Bi₂Se₃ by over half."], "caution": "The crystal's structure or ground state is in some doubt; see the notes after the results.", "values": {"sites": {"Sb": {"isomer_shift_mm_per_s": 1.02, "quadrupole_coupling_mm_per_s": -0.36, "Vzz_1e21_V_per_m2": 0.82, "asymmetry": 0.19, "Vzz_axis": "at 79° to its shortest bond (to As)"}}}, "structure": {"cell": {"a": 13.671, "b": 6.175, "c": 12.292, "beta": 116.49}, "sites": [["Li", "4e", 0, 0.2406, 0.25], ["Li", "8f", -0.0001, 0.2493, 0.0092], ["Li", "8f", 0.2419, 0.2482, 0.364], ["Li", "8f", 0.245, 0.2497, 0.1155], ["Sb", "4e", 0, 0.7407, 0.25], ["As", "8f", 0.1233, 0.4971, 0.9333], ["As", "8f", 0.1255, 0.0222, 0.6909]], "relaxed_in": "r²SCAN", "starting_structure": "a guess, made by putting other elements into another crystal's structure, and relaxing or resizing it with learned potentials"}, "ground_state": {"method": "r²SCAN", "program": "dft", "energy_above_hull_meV_per_atom": 0, "magnetic_order": "none"}, "notes_on_the_results": {"notes": ["By Löwdin's projections, Sb's valence shell holds 1.44 s and 2.88 p electrons, of which the p orbital along the axis of Vzz holds 0.95 electrons, and the two across it 0.96 each on average. These counts move charge from anions to cations, so they compare only between sites with like neighbours, and to about 0.03 electron. In our tests an imbalance of under 0.2 electron followed the gradient poorly. In a few test crystals an s electron was worth about −19 mm/s of shift, and a p electron +1.", "The remaining notes are on the crystal's structure and ground state.", "Without spin–orbit coupling, a narrow gap in r²SCAN of a compound of Sb, Te, Hg or Tl can be too wide as well as too narrow."]}, "run_times": {"this_property": ["r²SCAN single point with electric field gradients (24 atoms, 98 k-points): 36 s on 16 vCPUs (Intel Xeon).", "r²SCAN single point (24 atoms, 98 k-points): 17 s on 16 vCPUs (Intel Xeon).", "Together these used 14 vCPU-minutes."]}}